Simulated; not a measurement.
{"reaction": "BiH2(NHtBu) → BiH2 + NHtBu", "what": "Loss of NHtBu from (tert-butylamido)dihydridobismuth as a radical, in the gas", "ligands": {"NHtBu": "tert-butylamido"}, "about": "Each species is calculated as one uncharged molecule in vacuum, in its lowest form found, whatever its form in a real solid, liquid or vapour. Molecules are chosen to fill series, and some have never been made.", "series": ["Loss of NHtBu from MH2(NHtBu) as a radical, in the gas", "Loss of X from BiH2X as a radical, in the gas", "Loss of NHtBu from Bi(NHtBu)Z2 as a radical, in the gas"], "method": {"program": "Our DFT code, in Gaussian basis sets, with all electrons and scalar relativity (X2C).", "structures": "Shapes, conformers and spins were searched with the learned potential OrbMol-v2. The lowest few of each spin were then relaxed in PBE0-D3(BJ), which also gave the harmonic vibrations. That used x2c-TZVPPall on C and H, and the energies' basis on other atoms.", "energies": "Single points on those structures, each with a search for lower electronic states, in x2c-TZVPPall (quadruple zeta from K on) with added diffuse functions, and with no counterpoise correction. Open shells are unrestricted, and so is a singlet where that lowers it. Each species has the spin that is lowest in ωB97M-V, which is the main method. ωB97M(2) is a double hybrid.", "CCSD(T)": "On restricted Hartree–Fock orbitals, in x2c-TZVPPall, plus MP2's change on going to x2c-QZVPPall with added diffuse functions. Hf to Hg instead have cc-pwCVTZ-PP and cc-pwCVQZ-PP, with core potentials. The valence is correlated, with any shells just under it, and the rest is frozen. It isn't extrapolated to a complete basis.", "ωB97M-V in PySCF": "A repeat in a second code, PySCF, on the same structures, in def2-TZVPPD, which has core potentials beyond Kr and otherwise no relativity.", "thermal_terms": "An ideal gas at 1 bar, of rigid rotors with PBE0-D3(BJ)'s unscaled harmonic vibrations. The entropy of modes under about 100 cm⁻¹ is damped by Grimme's formula. Only one conformer counts, so entropies and free energies of floppy molecules are rough. All the methods share these terms, and the spin–orbit shift.", "charges_and_bond_orders": "Intrinsic charges and spin populations come from our DFT code's own form of intrinsic atomic orbitals, and bond orders are Wiberg–Mayer indices in similar orbitals.", "spin_orbit_coupling": "Its shift is that of self-consistent two-component PBE0, in a triple-zeta basis with spin–orbit core potentials on heavy atoms. A light degenerate radical has its first-order lowering instead, and a free F, Cl or Br atom has its hydride's shift plus that lowering (an atom's from our DFT code's built-in PBE atom)."}, "check_against_measurements": "This reaction counts as unchecked, as the check had too few cases like it. On 36 measured main-group bond enthalpies (nearly all to H, halogens or alkyls, and none of them to Ga or In), ωB97M-V is off by a mean of 10 kJ/mol (3.1%), and passes the marks that were set beforehand.", "check_of_the_search": "Of 139 random reactions that were searched again, with 2.5 times the effort and other random starts, 0 of 263 species and 2 of 32 saddles came out over 4 kJ/mol lower. The largest fall in a barrier was 41 kJ/mol (13%). The reaction enthalpies moved by a mean of 0.1 kJ/mol (0.04%). That leaves out 1 whose repeat hadn't ended.", "products_less_reactants": {"enthalpy_at_298_K_kJ_per_mol": {"ωB97M-V": 187.1, "PBE0-D3(BJ)": 183.3, "r²SCAN-D4": 171.7, "ωB97M(2)": 197.1, "CCSD(T)": 194.0, "ωB97M-V in PySCF": 185.9}, "agreement": "The 6 values agree on its sign. They span 25 kJ/mol, or 14% of ωB97M-V's.", "its_parts_kJ_per_mol": {"ωB97M-V electronic energy": 209.1, "spin–orbit shift": -9.6, "PBE0-D3(BJ) zero-point energy": -16.7, "heating to 298 K": 4.2}, "PBE0-D3(BJ)_entropy_at_298_K_J_per_mol_K": 173, "ωB97M-V_Gibbs_energy_at_1_bar_kJ_per_mol": {"298 K": 135, "500 K": 100, "700 K": 65}, "D3(BJ)_dispersion's_part_of_PBE0's_value_kJ_per_mol": 14.3}, "the_broken_bond_in_PBE0-D3(BJ)": {"ligand": "NHtBu", "distances_Å": {"Bi–N": 2.14}, "bond_order": 0.89, "relaxed_force_constant_N_per_m": 207, "ligand's_intrinsic_charge_e": -0.32, "ligand's_Bader_charge_e": -0.45, "electronic_energy_to_part_the_unrelaxed_fragments_kJ_per_mol": 209, "their_relaxation_afterwards_kJ_per_mol": {"the rest": 0, "the ligand": -4}}, "ceilings_on_the_rate": {"method": "A rough ceiling, as no path was searched: the equilibrium constant, times the rate at which the two products would rejoin if every collision of hard spheres 5 Å across did so, and at most kT/h. A barrier to rejoining, a change of spin or the need to line up makes the real rate lower, perhaps by powers of ten. It's the forward rate alone, in the high-pressure limit, so a small molecule at a reactor's pressure can be far slower, and a surface far faster. The rates aren't checked against measurements, and an error of 10 kJ/mol changes one 8-fold at 300 °C. The methods share their entropies, whose error can be tenfold too, and isn't in the spread.", "200 °C": {"log10_of_the_rate_per_s": {"ωB97M-V": -1.8, "PBE0-D3(BJ)": -1.4, "r²SCAN-D4": -0.1, "ωB97M(2)": -2.9, "CCSD(T)": -2.6}, "spread_across_methods_in_powers_of_ten": 2.8, "in_ωB97M-V": {"set_by": "the products' parting", "ΔH_kJ_per_mol": 186, "log10_of_the_prefactor_of_exp(−ΔH/RT)_per_s": 18.8}}, "300 °C": {"log10_of_the_rate_per_s": {"ωB97M-V": 1.8, "PBE0-D3(BJ)": 2.1, "r²SCAN-D4": 3.2, "ωB97M(2)": 0.9, "CCSD(T)": 1.1}, "spread_across_methods_in_powers_of_ten": 2.3, "in_ωB97M-V": {"set_by": "the products' parting", "ΔH_kJ_per_mol": 185, "log10_of_the_prefactor_of_exp(−ΔH/RT)_per_s": 18.7}}, "400 °C": {"log10_of_the_rate_per_s": {"ωB97M-V": 4.3, "PBE0-D3(BJ)": 4.6, "r²SCAN-D4": 5.5, "ωB97M(2)": 3.5, "CCSD(T)": 3.7}, "spread_across_methods_in_powers_of_ten": 2.0, "in_ωB97M-V": {"set_by": "the products' parting", "ΔH_kJ_per_mol": 184, "log10_of_the_prefactor_of_exp(−ΔH/RT)_per_s": 18.6}}}, "species": [{"species": "BiH2(NHtBu)", "name": "(tert-butylamido)dihydridobismuth", "formula": "C4H12BiN", "spin": "singlet", "starts_relaxed": {"by the learned potential": 32, "by DFT, until clearly higher": 3}, "in_PBE0-D3(BJ)": {"bonds_to_the_centre": [{"ligand": "H", "count": 1, "distances_Å": {"Bi–H": 1.788}, "bond_order": 0.96, "relaxed_force_constant_N_per_m": 194, "ligand's_intrinsic_charge_e": -0.12}, {"ligand": "H", "count": 1, "distances_Å": {"Bi–H": 1.803}, "bond_order": 0.93, "relaxed_force_constant_N_per_m": 181, "ligand's_intrinsic_charge_e": -0.14}, {"ligand": "NHtBu", "count": 1, "distances_Å": {"Bi–N": 2.14}, "bond_order": 0.89, "relaxed_force_constant_N_per_m": 207, "ligand's_intrinsic_charge_e": -0.32}], "angles_degrees": {"H–Bi–H": [89], "H–Bi–N": [94, 99]}, "centre's_charge_e": {"intrinsic": 0.58, "Bader": 1.06}, "dipole_moment_D": 1.05, "highest_filled_level_eV": -6.43, "orbital_gap_eV": 5.75, "zero_point_energy_kJ_per_mol": 395.1, "entropy_at_298_K_J_per_mol_K": 401, "strongest_harmonic_infrared_bands_[cm⁻¹,km/mol]": [[1246, 108], [1769, 248], [1819, 225], [3037, 58], [3113, 49]], "atoms_Å": "Bi 0.000 0.000 0.000; H 0.782 -1.034 1.232; H 1.122 -0.671 -1.241; C -0.556 -3.499 -0.136; C -1.578 -2.659 -0.887; C -1.216 -2.603 -2.370; C -2.961 -3.289 -0.728; N -1.655 -1.328 -0.275; H 0.454 -3.105 -0.267; H -0.564 -4.525 -0.507; H -0.783 -3.511 0.931; H -1.958 -2.022 -2.923; H -0.239 -2.136 -2.512; H -1.177 -3.604 -2.808; H -3.719 -2.687 -1.236; H -2.985 -4.292 -1.162; H -3.228 -3.354 0.327; H -2.376 -0.791 -0.745"}}, {"species": "BiH2", "name": "bismuth dihydride", "formula": "H2Bi", "spin": "doublet", "⟨S²⟩_in_ωB97M-V": 0.753, "starts_relaxed": {"by the learned potential": 8, "by DFT, until clearly higher": 3}, "in_PBE0-D3(BJ)": {"bonds_to_the_centre": [{"ligand": "H", "count": 2, "distances_Å": {"Bi–H": 1.788}, "bond_order": 0.99, "relaxed_force_constant_N_per_m": 197, "ligand's_intrinsic_charge_e": -0.09}], "angles_degrees": {"H–Bi–H": [90]}, "centre's_charge_e": {"intrinsic": 0.19, "Bader": 0.57}, "centre's_intrinsic_spin_population": 1.06, "dipole_moment_D": 0.89, "highest_filled_level_eV": -6.08, "orbital_gap_eV": 3.09, "zero_point_energy_kJ_per_mol": 26.5, "entropy_at_298_K_J_per_mol_K": 243, "strongest_harmonic_infrared_bands_[cm⁻¹,km/mol]": [[773, 23], [1827, 461]], "atoms_Å": "Bi 0.000 0.000 0.000; H -1.733 -0.134 -0.418; H 0.311 -1.560 -0.816"}}, {"species": "NHtBu", "name": "tert-butylaminyl radical", "formula": "C4H10N", "smiles": "CC(C)(C)[NH]", "spin": "doublet", "⟨S²⟩_in_ωB97M-V": 0.754}], "run_times": ["search over shapes, conformers and spins, with the learned potential OrbMol-v2, 3 runs (3 to 18 atoms): 12 to 99 s each on 4 vCPUs (AMD EPYC).", "PBE0-D3(BJ) relaxations and vibrations, in our DFT code (18 atoms): 266 s on 8 vCPUs (AMD EPYC).", "single points in four functionals, with PBE0's charges and bond orders, in our DFT code (18 atoms): 142 s on 8 vCPUs (AMD EPYC).", "PBE0-D3(BJ) relaxations and vibrations, in our DFT code, 2 runs (3 to 15 atoms): 48 to 92 s each on 4 vCPUs (AMD EPYC).", "single points in four functionals, with PBE0's charges and bond orders, in our DFT code, 2 runs (3 to 15 atoms): 35 to 65 s each on 4 vCPUs (AMD EPYC).", "PBE0 single points without and with spin–orbit coupling, in our DFT code (18 atoms): 14 s on 8 vCPUs (AMD EPYC).", "CCSD(T) in a triple-zeta basis, and MP2 in a quadruple-zeta one, in our DFT code, 2 runs (15 to 18 atoms): 133 to 248 s each on 16 vCPUs (AMD EPYC).", "PBE0 single points without and with spin–orbit coupling, in our DFT code, 2 runs (3 to 15 atoms): 5 to 109 s each on 4 vCPUs (AMD EPYC).", "CCSD(T) in a triple-zeta basis, and MP2 in a quadruple-zeta one, in our DFT code (3 atoms): 8 s on 4 vCPUs (AMD EPYC).", "PBE0-D3(BJ) single points of the two unrelaxed fragments, in our DFT code (15 atoms): 12 s on 4 vCPUs (AMD EPYC)."]}